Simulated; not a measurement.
{"formula": "SrCu2GeS4", "space_group": "P3_221", "property": "point defect", "of": {"defect": "S vacancy", "site": ["S", "6c", 0.0371, 0.5277, 0.948]}, "method": {"name": "r²SCAN supercell at one k-point, searched from several starting structures in PBEsol, corrected for its size, and set against HSE06's band edges", "program": "VASP 6.6.1, with our DFT code for the band edges and the permittivity, and pydefect 0.10.1 for the correction", "known_error": "Seven anion vacancies' levels were 0.6 eV from measured ones on average; formation energies were 0.5 eV off for Schottky and Frenkel pairs, nearly all in halides, and a like calculation of neutral oxygen vacancies was 0.8 eV off."}, "notes": ["The remaining notes are on the crystal's structure and ground state.", "r²SCAN puts Cu's and Ag's filled d levels too high, so such a compound's gap is typically 0.6 to 1.1 eV too narrow, and can close."], "caution": "Some of these results are doubtful; see the notes after them.", "structure": {"cell": {"a": 6.138, "c": 15.208}, "sites": [["Sr", "3a", 0.4454, 0, "2/3"], ["Cu", "6c", 0.0752, 0.4237, 0.5782], ["Ge", "3b", 0.2854, 0, "1/6"], ["S", "6c", 0.0371, 0.5277, 0.948], ["S", "6c", 0.1022, 0.7674, 0.5022]], "relaxed_in": "r²SCAN", "starting_structure": "a measured one from the Crystallography Open Database"}, "values": {"host_band_gap_eV": 2.39, "stable_charges": [0], "further_charges_may_be_stable": true, "transition_levels": [], "formation_energy_with_fermi_level_at_valence_band_top_eV": {"+2": 1.9, "+1": 1.44, "0": 1.24}, "formation_energy_with_fermi_level_in_mid_gap_eV": 1.24, "growth_for_these_energies": {"favours_the_defect": "most", "chemical_potentials_from_elements_at_0_K_eV": {"S": -0.88}, "in_equilibrium_with": ["elemental Cu", "elemental Ge", "solid SrS from the Materials Project"]}, "opposite_growth": {"chemical_potentials_from_elements_at_0_K_eV": {"S": -0.57}, "in_equilibrium_with": ["solid SrS from the Materials Project", "solid Sr₂GeS₄ from the Materials Project", "solid Cu₃GeS₄ from Alexandria"], "adds_to_formation_energy_eV": 0.31}}, "ground_state": {"method": "r²SCAN", "program": "our DFT code", "energy_above_hull_meV_per_atom": 0, "magnetic_order": "none"}, "notes_on_the_results": {"notes": ["Charges from +2 to 0 were calculated, in a supercell of 72 atoms whose images lie 10.6 Å apart. There, at one mean-value k-point, away from Γ, VASP relaxed nine defect structures with PBEsol, and then, with r²SCAN, the best at each charge that the defect held. A relaxation stops, often at its first step in the second functional, once it is predicted to gain under 4 meV more in the first or 8 meV in the second, and that gain is counted. One that runs out of steps may have up to 50 meV left. The size correction (after Kumagai and Oba) uses a static permittivity of 10.7 to 11.0 by axis. Of three sites it is on the one that is lowest at a charge of +2, by 0.10 and 0.12 eV in PBEsol. Its other charges were started only there, and on another site its levels may differ. Of the four sites that S has, only three were calculated.", "Aligned by the mean electrostatic potential, HSE06's valence-band top lies 0.65 eV below r²SCAN's, and its conduction-band bottom 0.19 eV above r²SCAN's, whose gap is 1.54 eV with the supercell's settings. Unless it is said below, a deep level stays put while those edges move, so its depth changes by that edge's shift.", "The defect seems to be neutral at every Fermi level, with no level in the gap. No positive state was found to be stable in the gap (though the crossing (+1/0) lies only 0.19 eV inside the valence band).", "At a charge of 0, its nearest Ge (at first 2.23 Å away) moves about 0.45 Å inwards, and its 2 nearest Cu (at first 2.29 to 2.34 Å away) move about 0.45 Å outwards.", "No run was made at a negative charge, since the search stops where PBEsol shows no level of the defect's own for more electrons, so such a state isn't ruled out.", "A separate search, for the crystal's doping limits, found this defect lower, with a formation energy at the valence-band top of 5.35 eV at a charge of −2 and 7.86 eV at −3, though perhaps on another site. So a stable charge or a level may be missing or wrong here. The charge +1 would be stable if its energy weren't taken to move with the valence-band top from r²SCAN to HSE06. In our runs HSE06 gave about two thirds of such defects a positive charge, so any level near that band may be wrong, and +1 may be stable.", "At a charge of +2 and +1, where it isn't stable, the last carriers may be the band's own, which only so small a cell holds near the defect.", "The remaining notes are on the crystal's structure and ground state.", "The crystal's relaxation began in space group P3_2 with 24 atoms in the primitive cell, and ended within 0.03 Å of the higher symmetry of space group P3_221.", "An estimate puts this formula's other structure higher. It rests on a stored DFT result in ABINIT's r²SCAN, shifted by a fit to the scale of our DFT code's r²SCAN. Only the shift depends on a structure that a learned potential relaxed."]}, "run_times": {"this_property": ["Our DFT code, r²SCAN single point, 2 runs (24 atoms): 23 s (72 k-points) and 28 s (32 k-points) on 4 vCPUs.", "Our DFT code, HSE06 single point with band energies (24 atoms, 32 k-points, bands at 4 k-points): 4.4 min on 16 vCPUs (AMD EPYC).", "Our DFT code, r²SCAN single point with band energies (24 atoms, 50 k-points, bands at 4 k-points): 16 s on 16 vCPUs (AMD EPYC).", "Our DFT code, r²SCAN DFPT Γ-point phonons, permittivity and Born charges with their ground state (24 atoms, 36 k-points, further k-points of its own for the field's response): 4.0 min on 16 vCPUs (Intel Xeon).", "pydefect, finite-size charge corrections, 8 runs: 2 to 5 s each on 4 vCPUs, summing to 22 s.", "Its runs, timed or not, include those on the perfect crystal, and any on an element, but not those behind its hull of competing phases."]}}